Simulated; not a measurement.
{"formula": "HfTi4Se8", "space_group": "R-3m", "property": "electric field gradients and quadrupole couplings", "method": {"name": "r²SCAN", "program": "dft", "known_error": "In our tests on 74 crystals, none a known magnet or with a U, 83 quadrupole couplings lay typically 10% from the measured ones, but small ones can be far off, and in four salts with nearly degenerate d orbitals Fe's Mössbauer splittings were mostly 1.6 to 3 times too large."}, "notes": ["The gradients are for atoms at rest. Vzz is the tensor's principal value of largest size. A coupling is the size of eQVzz/h, for the isotope's tabulated quadrupole moment Q (Stone, IAEA, INDC(NDS)-0833, 2021). A site's number counts its element's sites in the structure's order.", "Spin–orbit coupling is left out, which can move the gradients at and beside Hf. In our tests it moved some heavy elements' by next to nothing, and Bi's in Bi₂Se₃ by over half.", "The gradients are those of the magnetic state, whose order, uneven filling of the orbitals or slight distortion can give a site a gradient or an asymmetry that the structure's symmetry forbids. Where it makes a site's atoms differ, the largest is given. An NQR line leaves out the hyperfine field of that order, which would split it.", "The remaining notes are on the crystal's structure and ground state.", "Without a U, r²SCAN can turn an insulating sulfide or selenide with moments into a metal, as r²SCAN did GaV₄S₈ in our tests, though most such metals had no gap in HSE06 either.", "r²SCAN can give a metal moments that are too large, or that the real one lacks, and can choose the wrong order."], "caution": "Some of these results are doubtful; see the notes after them.", "values": {"sites": {"Hf": {"Vzz_1e21_V_per_m2": 4.66, "asymmetry": 0.0, "isotope": "177Hf", "quadrupole_coupling_size_MHz": 379, "highest_NQR_line_MHz": 81.3}, "Ti1": {"Vzz_1e21_V_per_m2": -0.74, "asymmetry": 0.0, "Vzz_axis": "along c", "isotope": "49Ti", "quadrupole_coupling_size_MHz": 4.41, "highest_NQR_line_MHz": 0.945}, "Ti2": {"Vzz_1e21_V_per_m2": 2.19, "asymmetry": 0.24, "Vzz_axis": "at right angles to c", "isotope": "49Ti", "quadrupole_coupling_size_MHz": 13.1, "highest_NQR_line_MHz": 2.79}, "Se1": {"Vzz_1e21_V_per_m2": -2.09, "asymmetry": 0.0}, "Se2": {"Vzz_1e21_V_per_m2": -0.76, "asymmetry": 0.68}}}, "structure": {"cell": {"a": 7.276, "c": 18.519}, "sites": [["Hf", "3a", 0, 0, 0], ["Ti", "3b", 0, 0, 0.5], ["Ti", "9d", 0.5, 0, 0.5], ["Se", "6c", 0, 0, 0.2456], ["Se", "18h", 0.1635, 0.8365, 0.5834]], "relaxed_in": "r²SCAN", "starting_structure": "a calculated one from the Alexandria database"}, "ground_state": {"method": "r²SCAN", "program": "dft", "energy_above_hull_meV_per_atom": 47, "magnetic_order": "ferrimagnetic"}, "notes_on_the_results": {"notes": ["At Ti1, a coarser mesh of k-points changes the gradient by 5%.", "At Hf, Se1 and Se2, a coarser mesh of k-points may change the gradient by up to a quarter, or by 0.04 × 10²¹ V/m² where it is small."]}, "run_times": {"this_property": ["r²SCAN single point with electric field gradients, 2 runs (13 atoms, spin-polarised): 50 s (7×7×7 k-mesh) and 53 s (9×9×9 k-mesh) on 16 vCPUs."]}}